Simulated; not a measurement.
{"series": "CH2CH*, on the clean faces of conductors", "what_changes": "the face", "about": "These values are gathered from the members' own records, and the series may have further members that aren't given here. A pair of members is compared in the methods that have both. The methods disagree on it if two put it in opposite orders, each by more than any stated margin, and it's otherwise too close to tell if one is within that margin. Signs are counted likewise. A percentage is null where the mean size is within the margin. Agreement between methods doesn't show that they're right.", "quantities": [{"quantity": "the energy of 2 CH4(g) → CH2CH* + 2.5 H2(g), in eV", "methods_and_checks": ["Plane-wave PAW DFT. rev-vdW-DF2 made the structures and vibrations, from starts that learned potentials proposed, and r²SCAN+rVV10, optB88-vdW and RPBE are single points on those structures. optB88-vdW is close kin to rev-vdW-DF2, so their agreement shows little, and RPBE has no dispersion, so it binds large fragments too weakly. A star marks what is adsorbed. Each fragment is alone in its cell on a clean face, where a film that grows is crowded and rough. Energies are electronic, with no zero-point energy unless they say so. Against 9 binding energies of H, O and small molecules on Ru, Rh and Ir, derived from measurements, the mean absolute error was 0.33 eV (29% of the mean size) in rev-vdW-DF2, 0.49 (43%) in r²SCAN+rVV10, 0.33 (29%) in optB88-vdW and 0.29 (25%) in RPBE. In rev-vdW-DF2, all of them were too strong. RPBE's error is mostly that of NH₃ and two alkanes, which it binds too weakly or not at all. In rev-vdW-DF2, 7 differences between them of over 0.2 eV (0.61 on average) were 25% off, and 100% had the right sign. So rev-vdW-DF2 missed our pass mark (0.2 eV and 25%, with differences under 50% off and 85% right in sign). Trends between faces are barely tested. No measured case had a halogen, a precursor or a large ligand, or was on Mo or a compound."], "members": [{"member": "Al₃Sc(111)", "rev-vdW-DF2": 2.0, "r²SCAN+rVV10": 2.19, "optB88-vdW": 1.96, "RPBE": 2.79}, {"member": "Al₃Ta(110)", "rev-vdW-DF2": 2.21, "r²SCAN+rVV10": 2.46, "optB88-vdW": 2.14, "RPBE": 2.72}, {"member": "Al₃Ti(110)", "rev-vdW-DF2": 2.13, "r²SCAN+rVV10": 2.36, "optB88-vdW": 2.12, "RPBE": 2.92}, {"member": "C49-TiSi₂(021)", "rev-vdW-DF2": 1.52, "r²SCAN+rVV10": 1.7, "optB88-vdW": 1.51, "RPBE": 2.26}, {"member": "C54-TiSi₂(111)", "rev-vdW-DF2": 1.76, "r²SCAN+rVV10": 1.95, "optB88-vdW": 1.77, "RPBE": 2.5}, {"member": "C54-TiSi₂(131)", "rev-vdW-DF2": 1.24, "r²SCAN+rVV10": 1.4, "optB88-vdW": 1.24, "RPBE": 2.04}, {"member": "Co(0001)", "rev-vdW-DF2": 1.78, "r²SCAN+rVV10": 2.09, "optB88-vdW": 1.85, "RPBE": 2.7}, {"member": "CoAl(110)", "rev-vdW-DF2": 1.49, "r²SCAN+rVV10": 1.56, "optB88-vdW": 1.57, "RPBE": 2.25}, {"member": "CoSi(100)", "rev-vdW-DF2": 1.4, "r²SCAN+rVV10": 1.52, "optB88-vdW": 1.4, "RPBE": 2.12}, {"member": "CoSi₂(110)", "rev-vdW-DF2": 1.48, "r²SCAN+rVV10": 1.59, "optB88-vdW": 1.47, "RPBE": 2.16}, {"member": "CoSi₂(111)", "rev-vdW-DF2": 1.73, "r²SCAN+rVV10": 1.74, "optB88-vdW": 1.79, "RPBE": 2.45}, {"member": "CsCl-type RuSi(110)", "rev-vdW-DF2": 1.9, "r²SCAN+rVV10": 2.04, "optB88-vdW": 1.97, "RPBE": 2.8}, {"member": "Cu(111)", "rev-vdW-DF2": 2.8, "r²SCAN+rVV10": 2.8, "optB88-vdW": 2.8, "RPBE": 3.55}, {"member": "D0₂₃-ZrAl₃(110)", "rev-vdW-DF2": 1.88, "r²SCAN+rVV10": 2.07, "optB88-vdW": 1.83, "RPBE": 2.4}, {"member": "HfN(100)", "rev-vdW-DF2": 2.0, "r²SCAN+rVV10": 2.01, "optB88-vdW": 1.84, "RPBE": 2.59}, {"member": "HfSi(210)", "rev-vdW-DF2": 1.62, "r²SCAN+rVV10": 1.82, "optB88-vdW": 1.62, "RPBE": 2.41}, {"member": "Ir(100)", "note": "In DFT 1 of its 3 starts didn't stay whole, and the lowest of those became C2H2* + H*, so this minimum may be a high and short-lived one, whose energy is no guide to how strongly the face binds it.", "rev-vdW-DF2": 0.91, "r²SCAN+rVV10": 0.92, "optB88-vdW": 1.05, "RPBE": 1.81}, {"member": "Ir(111)", "note": "In DFT 1 of its 4 starts didn't stay whole, and the lowest of those became CH2C* + H*, so this minimum may be a high and short-lived one, whose energy is no guide to how strongly the face binds it.", "rev-vdW-DF2": 1.3, "r²SCAN+rVV10": 1.39, "optB88-vdW": 1.36, "RPBE": 2.14}, {"member": "Ir(211)", "rev-vdW-DF2": 0.74, "r²SCAN+rVV10": 0.76, "optB88-vdW": 0.77, "RPBE": 1.41}, {"member": "IrAl(110)", "rev-vdW-DF2": 1.68, "r²SCAN+rVV10": 1.76, "optB88-vdW": 1.79, "RPBE": 2.39}, {"member": "IrSi(011)", "rev-vdW-DF2": 1.7, "r²SCAN+rVV10": 1.7, "optB88-vdW": 1.8, "RPBE": 2.4}, {"member": "Mo(110)", "note": "In DFT 2 of its 4 starts didn't stay whole, and the lowest of those became C2H2* + H*, so this minimum may be a high and short-lived one, whose energy is no guide to how strongly the face binds it.", "rev-vdW-DF2": 0.79, "r²SCAN+rVV10": 0.87, "optB88-vdW": 0.88, "RPBE": 1.65}, {"member": "Mo(111)", "rev-vdW-DF2": 1.28, "r²SCAN+rVV10": 1.38, "optB88-vdW": 1.31, "RPBE": 2.02}, {"member": "Mo(321)", "note": "In DFT 1 of its 5 starts didn't stay whole, and the lowest of those became C2H2* + H*, so this minimum may be a high and short-lived one, whose energy is no guide to how strongly the face binds it.", "rev-vdW-DF2": 0.82, "r²SCAN+rVV10": 0.87, "optB88-vdW": 0.97, "RPBE": 1.82}, {"member": "Mo₃Si(110)", "rev-vdW-DF2": 1.79, "r²SCAN+rVV10": 2.03, "optB88-vdW": 1.78, "RPBE": 2.5}, {"member": "Mo₅Si₃(110)", "rev-vdW-DF2": 1.62, "r²SCAN+rVV10": 1.85, "optB88-vdW": 1.6, "RPBE": 2.36}, {"member": "NbSi₂(10-12)", "rev-vdW-DF2": 1.48, "r²SCAN+rVV10": 1.55, "optB88-vdW": 1.52, "RPBE": 2.17}, {"member": "Ni(111)", "rev-vdW-DF2": 1.82, "r²SCAN+rVV10": 1.97, "optB88-vdW": 1.88, "RPBE": 2.69}, {"member": "NiAl(100)", "rev-vdW-DF2": 1.2, "r²SCAN+rVV10": 1.33, "optB88-vdW": 1.12, "RPBE": 1.85}, {"member": "NiAl(110)", "rev-vdW-DF2": 2.38, "r²SCAN+rVV10": 2.47, "optB88-vdW": 2.39, "RPBE": 3.17}, {"member": "NiSi(010)", "rev-vdW-DF2": 1.34, "r²SCAN+rVV10": 1.32, "optB88-vdW": 1.37, "RPBE": 2.1}, {"member": "NiSi(111)", "rev-vdW-DF2": 0.85, "r²SCAN+rVV10": 0.84, "optB88-vdW": 0.85, "RPBE": 1.54}, {"member": "NiSi₂(111)", "rev-vdW-DF2": 1.94, "r²SCAN+rVV10": 2.08, "optB88-vdW": 1.85, "RPBE": 2.42}, {"member": "Ni₂Al₃(10-11)", "rev-vdW-DF2": 1.52, "r²SCAN+rVV10": 1.61, "optB88-vdW": 1.45, "RPBE": 2.21}, {"member": "Pt(111)", "rev-vdW-DF2": 1.37, "r²SCAN+rVV10": 1.38, "optB88-vdW": 1.42, "RPBE": 2.22}, {"member": "PtSi(011)", "rev-vdW-DF2": 1.62, "r²SCAN+rVV10": 1.7, "optB88-vdW": 1.55, "RPBE": 2.08}, {"member": "Rh(100)", "rev-vdW-DF2": 1.24, "r²SCAN+rVV10": 1.28, "optB88-vdW": 1.34, "RPBE": 2.16}, {"member": "Rh(111)", "rev-vdW-DF2": 1.54, "r²SCAN+rVV10": 1.58, "optB88-vdW": 1.63, "RPBE": 2.41}, {"member": "Rh(211)", "rev-vdW-DF2": 1.28, "r²SCAN+rVV10": 1.38, "optB88-vdW": 1.29, "RPBE": 1.97}, {"member": "RhAl(110)", "rev-vdW-DF2": 2.01, "r²SCAN+rVV10": 2.16, "optB88-vdW": 2.09, "RPBE": 2.74}, {"member": "Ru(0001)", "rev-vdW-DF2": 1.21, "r²SCAN+rVV10": 1.28, "optB88-vdW": 1.32, "RPBE": 2.08}, {"member": "Ru(10-11)", "rev-vdW-DF2": 1.1, "r²SCAN+rVV10": 1.17, "optB88-vdW": 1.2, "RPBE": 1.94}, {"member": "Ru(10-15)", "rev-vdW-DF2": 1.14, "r²SCAN+rVV10": 1.18, "optB88-vdW": 1.34, "RPBE": 2.16}, {"member": "RuAl(100)", "rev-vdW-DF2": 2.18, "r²SCAN+rVV10": 2.54, "optB88-vdW": 2.05, "RPBE": 2.57}, {"member": "RuAl(110)", "note": "In DFT 2 of its 3 starts didn't stay whole, and the lowest of those became C2H2* + H*, so this minimum may be a high and short-lived one, whose energy is no guide to how strongly the face binds it.", "rev-vdW-DF2": 1.44, "r²SCAN+rVV10": 1.56, "optB88-vdW": 1.51, "RPBE": 2.19}, {"member": "ScSi(010)", "rev-vdW-DF2": 1.93, "r²SCAN+rVV10": 2.14, "optB88-vdW": 1.82, "RPBE": 2.48}, {"member": "TaSi₂(10-12)", "rev-vdW-DF2": 1.56, "r²SCAN+rVV10": 1.6, "optB88-vdW": 1.61, "RPBE": 2.25}, {"member": "TiN(100)", "rev-vdW-DF2": 2.69, "r²SCAN+rVV10": 2.78, "optB88-vdW": 2.54, "RPBE": 3.13}, {"member": "TiSi(210)", "rev-vdW-DF2": 1.67, "r²SCAN+rVV10": 1.9, "optB88-vdW": 1.67, "RPBE": 2.48}, {"member": "Ti₅Si₃(0001)", "note": "It has no spin in r²SCAN+rVV10, which would make the slab a stronger magnet. Its energy includes rev-vdW-DF2's change with spin less the clean slab's, of 0.00 eV. It had the program's warning on its electronic state: unconfirmed state. In DFT 1 of its 3 starts didn't stay whole, and the lowest of those became C2H2* + H*, so this minimum may be a high and short-lived one, whose energy is no guide to how strongly the face binds it.", "rev-vdW-DF2": 0.68, "r²SCAN+rVV10": 0.84, "optB88-vdW": 0.79, "RPBE": 1.71}, {"member": "W(110)", "rev-vdW-DF2": 0.56, "r²SCAN+rVV10": 0.53, "optB88-vdW": 0.69, "RPBE": 1.38}, {"member": "ZrSi₂(021)", "rev-vdW-DF2": 1.34, "r²SCAN+rVV10": 1.51, "optB88-vdW": 1.32, "RPBE": 2.06}, {"member": "hexagonal MoSi₂(10-11)", "rev-vdW-DF2": 1.48, "r²SCAN+rVV10": 1.62, "optB88-vdW": 1.49, "RPBE": 2.28}, {"member": "tetragonal MoSi₂(110)", "rev-vdW-DF2": 1.55, "r²SCAN+rVV10": 1.79, "optB88-vdW": 1.56, "RPBE": 2.31}, {"member": "tetragonal MoSi₂(112)", "rev-vdW-DF2": 1.75, "r²SCAN+rVV10": 1.93, "optB88-vdW": 1.66, "RPBE": 2.18}, {"member": "tetragonal WSi₂(112)", "rev-vdW-DF2": 1.65, "r²SCAN+rVV10": 1.79, "optB88-vdW": 1.64, "RPBE": 2.33}, {"member": "β-Mo₂N(001)", "rev-vdW-DF2": 1.31, "r²SCAN+rVV10": 1.47, "optB88-vdW": 1.37, "RPBE": 2.31}, {"member": "γ-TiAl(110)", "rev-vdW-DF2": 1.89, "r²SCAN+rVV10": 2.11, "optB88-vdW": 1.89, "RPBE": 2.66}, {"member": "δ-Ni₂Si(100)", "rev-vdW-DF2": 1.77, "r²SCAN+rVV10": 1.87, "optB88-vdW": 1.77, "RPBE": 2.46}, {"member": "ε-TaN(10-11)", "rev-vdW-DF2": 0.81, "r²SCAN+rVV10": 0.81, "optB88-vdW": 0.82, "RPBE": 1.76}, {"member": "η₂-CuAl(001)", "rev-vdW-DF2": 2.01, "r²SCAN+rVV10": 2.44, "optB88-vdW": 1.84, "RPBE": 2.65}, {"member": "θ-CuAl₂(001)", "rev-vdW-DF2": 1.34, "r²SCAN+rVV10": 1.48, "optB88-vdW": 1.24, "RPBE": 1.92}, {"member": "θ-CuAl₂(101)", "rev-vdW-DF2": 2.05, "r²SCAN+rVV10": 2.12, "optB88-vdW": 2.0, "RPBE": 2.64}], "agreement": {"margin": 0.05, "all methods but RPBE": {"on_each_member's_sign": {"agree": 63, "disagree": 0}, "on_each_pair's_order": {"agree": 1632, "disagree": 61, "too_close_to_tell": 260}}, "all methods": {"on_each_member's_sign": {"agree": 63, "disagree": 0}, "on_each_pair's_order": {"agree": 1531, "disagree": 138, "too_close_to_tell": 284}}, "r²SCAN+rVV10 against rev-vdW-DF2": {"on_each_member's_sign": {"agree": 63, "disagree": 0}, "on_each_pair's_order": {"agree": 1732, "disagree": 21, "too_close_to_tell": 200}, "mean_difference": 0.122, "mean_absolute_difference_as_percent_of_the_mean_size": 7.9, "mean_absolute_difference_in_changes_between_members_as_percent_of_their_mean_size": 20.2}, "optB88-vdW against rev-vdW-DF2": {"on_each_member's_sign": {"agree": 63, "disagree": 0}, "on_each_pair's_order": {"agree": 1705, "disagree": 14, "too_close_to_tell": 234}, "mean_difference": 0.0129, "mean_absolute_difference_as_percent_of_the_mean_size": 3.9, "mean_absolute_difference_in_changes_between_members_as_percent_of_their_mean_size": 17.2}, "RPBE against rev-vdW-DF2": {"on_each_member's_sign": {"agree": 63, "disagree": 0}, "on_each_pair's_order": {"agree": 1626, "disagree": 90, "too_close_to_tell": 237}, "mean_difference": 0.739, "mean_absolute_difference_as_percent_of_the_mean_size": 47.4, "mean_absolute_difference_in_changes_between_members_as_percent_of_their_mean_size": 31.4}}}]}